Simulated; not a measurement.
{"formula": "InAs", "space_group": "F-43m", "property": "point defect", "of": {"defect": "interstitial Cl"}, "method": {"name": "DD-RSH-CAM supercell at one k-point, with the atoms relaxed from where r²SCAN+rVV10 left them after a search in PBEsol, and corrected for its size, with r²SCAN+rVV10's changes of energy in a larger supercell of 128 atoms", "program": "VASP 6.6.1, with our DFT code for the band gap and the permittivities, and pydefect 0.10.1 for the correction", "known_error": "This sort of defect wasn't checked systematically, but donors' levels deeper than 0.1 eV were 0.4 eV from measured ones on average, and anion vacancies' 0.2 eV; those tests had no larger supercell and no relaxation in the hybrid. This method failed a later check on impurities in Ge, which was that check's only host with a gap under 1 eV. It missed 3 of 7 measured levels, and we allowed at most a fifth. With each missed one put at a band edge, it was off by 30% of the gap on average, and a guess of mid-gap by 38%. That leaves out 23 more, which it hadn't settled or hadn't been run for."}, "notes": ["Those differ slightly, which adds to the error of any difference between the runs, and can by itself fail a check.", "Charges from +1 to −1 were calculated, in a supercell of 54 atoms whose images lie 12.9 Å apart. There, at one mean-value k-point, away from Γ, VASP relaxed eleven defect structures with PBEsol, and then, with r²SCAN+rVV10, the best at each charge that the defect held. A relaxation stops, often at its first step in the second functional, once it is predicted to gain under 4 meV more in the first or 8 meV in the second, and that gain is counted. One that runs out of steps may have up to 50 meV left. The size correction (after Kumagai and Oba) uses a static permittivity of 14.9, from our DFT code's perturbation theory with r²SCAN. That functional gives this crystal a direct gap of only 0.15 eV, so the permittivity is a rough one, from a coarse k-mesh that avoids the points of high symmetry.", "A shallow level's depth isn't the hybrid's own, since the model takes its mass and permittivity from the study in r²SCAN."], "caution": "Some of these results are doubtful; see the notes after them.", "structure": {"cell": {"a": 6.082}, "sites": [["In", "4a", 0, 0, 0], ["As", "4c", 0.25, 0.25, 0.25]], "relaxed_in": "r²SCAN+rVV10", "starting_structure": "a measured one from the Crystallography Open Database"}, "values": {"host_band_gap_eV": 0.47, "stable_charges": [1, 0], "transition_levels": [{"charges": "+1/0", "above_valence_band_eV": 0.47, "below_conduction_band_eV": 0.0, "kind": "shallow donor"}]}, "ground_state": {"method": "r²SCAN+rVV10", "program": "our DFT code", "energy_above_hull_meV_per_atom": 0, "magnetic_order": "none"}, "notes_on_the_results": {"notes": ["VASP then relaxed the perfect cell and four of the defect's structures in DD-RSH-CAM, on the same lattice but without dispersion forces. The perfect cell's atoms hardly moved. The valence-band top is the perfect cell's highest level, moved by r²SCAN's step from its k-point to the true top, and the gap of 0.5 eV is DD-RSH-CAM's by our DFT code. DD-RSH-CAM's share of exact exchange falls from 100% at short range to 7% at long range, which is the inverse of the crystal's electronic permittivity, and is half way between at 0.4 Å.", "With r²SCAN+rVV10, VASP also relaxed the states that are stable or nearly so in a larger supercell, of 128 atoms whose images lie 17.2 Å apart, and corrected them likewise. That changed their energies by +0.31 eV at +1. DD-RSH-CAM wasn't run in that cell, and its energies at those charges are given the same changes.", "As the Fermi level rises through the gap, the defect's charge goes from +1 to 0. (+1/0) is shallow: no deeper state of its electron was found, and a hydrogen-like model with a calculated band mass of 0.046 free-electron masses binds it by under 0.01 eV. No negative state was found to be stable in the gap (though the crossing (+1/−1) lies only 0.29 eV inside the conduction band).", "Counting from the valence-band top, the study from r²SCAN+rVV10's energies, in HSE06's gap of 0.4 eV, has (+1/0) shallow, under 0.01 eV from the conduction-band bottom by a hydrogen-like model.", "At a charge of +1, it has 1 In at 2.47 Å and 1 As at 2.64 Å, and one As atom has moved 1.2 Å away from it.", "At a charge of −1 it can rearrange, but the best such structure that was found misses being stable by 0.59 eV where it comes nearest: it has 4 In at 2.64 to 2.68 Å and 6 As at 3.15 Å.", "The defect's own relaxation in DD-RSH-CAM gained 0.01 eV at +1, 0.00 eV at 0 and 0.00 eV at −1.", "Only its likeliest places were calculated, so a lower one may have been missed. With so narrow a gap in r²SCAN the bands are far from parabolic, so the band mass is rough, and so is a shallow level's depth. Only the nearest neighbours are listed, so longer bonds may be left out.", "The functionals r²SCAN+rVV10, HSE06 and DD-RSH-CAM agree that this defect can turn positive (a donor level), and that it is stable at a charge of +1 and 0. A level counts here however deep it is, and needn't dope the crystal. The one level that can be compared is (+1/0): r²SCAN+rVV10, HSE06 and DD-RSH-CAM make it shallow by the same hydrogen-like model, and differ by 2% of the gap. These results aren't independent: each hybrid starts from r²SCAN+rVV10's structures and spins and tries no other charge, and r²SCAN+rVV10 takes HSE06's band edges.", "Across a series of dopants between the atoms in this crystal, r²SCAN+rVV10 and HSE06 only partly agree on the trend of the levels that both give as values. Among 6 dopants, 15 pairs of those levels have the same charges and lie at least 5% of the gap apart in some functional, and both put 11 of these pairs in the same order. That leaves out any level that one of them doesn't settle, on which they may agree less. On whether a dopant can turn positive, negative, both or neither anywhere in the gap, they agree for 11 of the 11 whose stable charges both give. DD-RSH-CAM has too few of those levels to be compared.", "The remaining notes are on the crystal's structure and ground state.", "In r²SCAN+rVV10, a gap as narrow as this crystal's is often half the real one, or less."]}, "run_times": {"this_property": ["Our DFT code, r²SCAN DFPT permittivity and Born charges with their ground state (2 atoms, 9×9×9 k-mesh, 14×14×14 k-mesh for the density and further k-points of its own for the field's response): 18 s on 4 vCPUs (Intel Xeon).", "Our DFT code, RPA@r²SCAN dielectric matrix at one q-point with its ground state (2 atoms, 2×2×2 k-mesh, 505 empty bands, 150 eV screening cutoff): 3 s on 4 vCPUs (Intel Xeon).", "Our DFT code, DD-RSH-CAM single point (2 atoms, 7×7×7 k-mesh): 9 s on 16 vCPUs (Intel Xeon).", "Our DFT code, DD-RSH-CAM's screened stand-in single point with band energies, 2 runs (2 atoms, 7×7×7 k-mesh): 13 s (bands at 1 k-point) and 17 s (bands at 2 k-points) on 16 vCPUs (Intel Xeon).", "Our DFT code, r²SCAN single point, 2 runs (2 atoms): 2 s (6×6×6 k-mesh) and 6 s (9×9×9 k-mesh) on 4 vCPUs (AMD EPYC 9R45).", "Our DFT code, r²SCAN single point with band energies, 4 runs (2 atoms, 7×7×7 k-mesh): from 3 s (bands at 2 k-points) to 5 s (bands at 4 k-points) on 4 vCPUs, summing to 16 s.", "Our DFT code, HSE06 single point with band energies, 2 runs (2 atoms, 7×7×7 k-mesh): 5 s (bands at 1 k-point) and 17 s (bands at 2 k-points) on 16 vCPUs (AMD EPYC).", "Our DFT code, r²SCAN DFPT permittivity and Born charges with their ground state (2 atoms, 5×5×5 k-mesh): 16 s on 4 vCPUs (Intel Xeon Platinum 8488C).", "Our DFT code, r²SCAN DFPT Γ-point phonons with their ground state (2 atoms, 5×5×5 k-mesh): 31 s on 4 vCPUs (Intel Xeon Platinum 8259CL).", "pydefect, finite-size charge corrections, 14 runs: 2 to 3 s each on 4 vCPUs, summing to 31 s.", "Its runs, timed or not, include those on the perfect crystal, and the semilocal search for the defect's structures."]}}